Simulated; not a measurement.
{"series": "Monolayers of SnS's type, with Si and Se above, Si and X below", "what_changes": "the element X", "about": "These values are gathered from the members' own records, and the series may have further members that aren't given here. A pair of members is compared in the methods that have both. The methods disagree on it if two put it in opposite orders, each by more than any stated margin, and it's otherwise too close to tell if one is within that margin. Signs are counted likewise. A percentage is null where the mean size is within the margin. Agreement between methods doesn't show that they're right.", "quantities": [{"quantity": "the size of the polarisation along x, in pC/m", "methods_and_checks": ["Plane-wave PAW DFT in VASP, for free-standing layers with static nuclei, each in its method's own structure. Any values in HSE06 or the RPA are instead single points on the r²SCAN+rVV10 structures. Each layer's type of structure is assumed, and it may never have been made in that form. The layer has two puckered planes, in a rectangular cell of 4 atoms. Its polar shift is the metals' along x (armchair), against the chalcogens that they face across the layer. The barrier is the top of the path over the polar form, with that form's lattice held. A free lattice could instead turn its polar axis by way of the form with the shift along the diagonal, which lies far lower. Polarisations, energies and gaps weren't checked against measurements. r²SCAN+rVV10's polar displacements are 21% off those measured in bulk crystals."], "members": [{"member": "SiSe", "note": "In r²SCAN+rVV10, r²SCAN, PBEsol and LDA another form lies lower. In PBEsol and LDA its energies are single points with 20×20 k-points, which is finer than in most cases. Its own record lists a doubt.", "r²SCAN+rVV10": 600.0, "r²SCAN": 602.0, "PBEsol": 372.0, "LDA": 372.0, "HSE06": 597.0}, {"member": "Si₂SeTe (Si and Se above, Si and Te below)", "note": "In r²SCAN+rVV10, r²SCAN, PBEsol and LDA another form lies lower. In PBEsol and LDA its energies are single points with 20×20 k-points, which is finer than in most cases. In PBEsol with spin–orbit coupling and LDA a gap is under 0.15 eV, or closed. So small a gap is rough, since the k-mesh and the smearing can move it by a few hundredths of an eV or more. Its own record lists a doubt.", "r²SCAN": 562.0, "PBEsol": 391.0, "LDA": 392.0}], "agreement": {"margin": 2.0, "all methods": {"on_each_member's_sign": {"agree": 2, "disagree": 0}, "on_each_pair's_order": {"agree": 0, "disagree": 1}}, "PBEsol against r²SCAN": {"on_each_member's_sign": {"agree": 2, "disagree": 0}, "on_each_pair's_order": {"agree": 0, "disagree": 1}, "mean_difference": -200.0, "mean_absolute_difference_as_percent_of_the_mean_size": 34.5, "mean_absolute_difference_in_changes_between_members_as_percent_of_their_mean_size": 147.5}, "LDA against r²SCAN": {"on_each_member's_sign": {"agree": 2, "disagree": 0}, "on_each_pair's_order": {"agree": 0, "disagree": 1}, "mean_difference": -200.0, "mean_absolute_difference_as_percent_of_the_mean_size": 34.4, "mean_absolute_difference_in_changes_between_members_as_percent_of_their_mean_size": 150.0}}}, {"quantity": "the barrier to uniform reversal with the lattice held, in meV per cell", "methods_and_checks": ["Plane-wave PAW DFT in VASP, for free-standing layers with static nuclei, each in its method's own structure. Any values in HSE06 or the RPA are instead single points on the r²SCAN+rVV10 structures. Each layer's type of structure is assumed, and it may never have been made in that form. The layer has two puckered planes, in a rectangular cell of 4 atoms. Its polar shift is the metals' along x (armchair), against the chalcogens that they face across the layer. The barrier is the top of the path over the polar form, with that form's lattice held. A free lattice could instead turn its polar axis by way of the form with the shift along the diagonal, which lies far lower. Polarisations, energies and gaps weren't checked against measurements. r²SCAN+rVV10's polar displacements are 21% off those measured in bulk crystals."], "members": [{"member": "SiSe", "note": "In r²SCAN+rVV10, r²SCAN, PBEsol and LDA another form lies lower. In PBEsol and LDA its energies are single points with 20×20 k-points, which is finer than in most cases. Its own record lists a doubt.", "r²SCAN+rVV10": 732.4, "r²SCAN": 794.72, "PBEsol": 47.21, "LDA": 43.83, "HSE06": 773.84}, {"member": "Si₂SeTe (Si and Se above, Si and Te below)", "note": "In r²SCAN+rVV10, r²SCAN, PBEsol and LDA another form lies lower. In PBEsol and LDA its energies are single points with 20×20 k-points, which is finer than in most cases. In PBEsol with spin–orbit coupling and LDA a gap is under 0.15 eV, or closed. So small a gap is rough, since the k-mesh and the smearing can move it by a few hundredths of an eV or more. Its own record lists a doubt.", "r²SCAN+rVV10": 346.75, "r²SCAN": 611.54, "PBEsol": 47.36, "LDA": 43.35, "HSE06": 377.03}], "agreement": {"margin": 0.5, "all methods": {"on_each_member's_sign": {"agree": 2, "disagree": 0}, "on_each_pair's_order": {"agree": 0, "disagree": 0, "too_close_to_tell": 1}}, "r²SCAN against r²SCAN+rVV10": {"on_each_member's_sign": {"agree": 2, "disagree": 0}, "on_each_pair's_order": {"agree": 1, "disagree": 0}, "mean_difference": 164.0, "mean_absolute_difference_as_percent_of_the_mean_size": 30.3, "mean_absolute_difference_in_changes_between_members_as_percent_of_their_mean_size": 52.5}, "PBEsol against r²SCAN+rVV10": {"on_each_member's_sign": {"agree": 2, "disagree": 0}, "on_each_pair's_order": {"agree": 0, "disagree": 0, "too_close_to_tell": 1}, "mean_difference": -492.0, "mean_absolute_difference_as_percent_of_the_mean_size": 91.2, "mean_absolute_difference_in_changes_between_members_as_percent_of_their_mean_size": 100.0}, "LDA against r²SCAN+rVV10": {"on_each_member's_sign": {"agree": 2, "disagree": 0}, "on_each_pair's_order": {"agree": 0, "disagree": 0, "too_close_to_tell": 1}, "mean_difference": -496.0, "mean_absolute_difference_as_percent_of_the_mean_size": 91.9, "mean_absolute_difference_in_changes_between_members_as_percent_of_their_mean_size": 99.9}, "HSE06 against r²SCAN+rVV10": {"on_each_member's_sign": {"agree": 2, "disagree": 0}, "on_each_pair's_order": {"agree": 1, "disagree": 0}, "mean_difference": 35.9, "mean_absolute_difference_as_percent_of_the_mean_size": 6.6, "mean_absolute_difference_in_changes_between_members_as_percent_of_their_mean_size": 2.9}}}, {"quantity": "the energy with no polar shift over the polar form's, on that form's lattice, in meV per cell", "methods_and_checks": ["Plane-wave PAW DFT in VASP, for free-standing layers with static nuclei, each in its method's own structure. Any values in HSE06 or the RPA are instead single points on the r²SCAN+rVV10 structures. Each layer's type of structure is assumed, and it may never have been made in that form. The layer has two puckered planes, in a rectangular cell of 4 atoms. Its polar shift is the metals' along x (armchair), against the chalcogens that they face across the layer. The barrier is the top of the path over the polar form, with that form's lattice held. A free lattice could instead turn its polar axis by way of the form with the shift along the diagonal, which lies far lower. Polarisations, energies and gaps weren't checked against measurements. r²SCAN+rVV10's polar displacements are 21% off those measured in bulk crystals."], "members": [{"member": "SiSe", "note": "In r²SCAN+rVV10, r²SCAN, PBEsol and LDA another form lies lower. In PBEsol and LDA its energies are single points with 20×20 k-points, which is finer than in most cases. Its own record lists a doubt.", "r²SCAN+rVV10": 1114.29, "r²SCAN": 1246.64, "PBEsol": 60.49, "LDA": 56.63, "HSE06": 1144.61}, {"member": "Si₂SeTe (Si and Se above, Si and Te below)", "note": "In r²SCAN+rVV10, r²SCAN, PBEsol and LDA another form lies lower. In PBEsol and LDA its energies are single points with 20×20 k-points, which is finer than in most cases. In PBEsol with spin–orbit coupling and LDA a gap is under 0.15 eV, or closed. So small a gap is rough, since the k-mesh and the smearing can move it by a few hundredths of an eV or more. Its own record lists a doubt.", "r²SCAN+rVV10": 406.57, "r²SCAN": 837.11, "PBEsol": 72.49, "LDA": 66.75, "HSE06": 449.5}], "agreement": {"margin": 0.5, "all methods": {"on_each_member's_sign": {"agree": 2, "disagree": 0}, "on_each_pair's_order": {"agree": 0, "disagree": 1}}, "r²SCAN against r²SCAN+rVV10": {"on_each_member's_sign": {"agree": 2, "disagree": 0}, "on_each_pair's_order": {"agree": 1, "disagree": 0}, "mean_difference": 281.0, "mean_absolute_difference_as_percent_of_the_mean_size": 37.0, "mean_absolute_difference_in_changes_between_members_as_percent_of_their_mean_size": 42.1}, "PBEsol against r²SCAN+rVV10": {"on_each_member's_sign": {"agree": 2, "disagree": 0}, "on_each_pair's_order": {"agree": 0, "disagree": 1}, "mean_difference": -694.0, "mean_absolute_difference_as_percent_of_the_mean_size": 91.3, "mean_absolute_difference_in_changes_between_members_as_percent_of_their_mean_size": 101.7}, "LDA against r²SCAN+rVV10": {"on_each_member's_sign": {"agree": 2, "disagree": 0}, "on_each_pair's_order": {"agree": 0, "disagree": 1}, "mean_difference": -699.0, "mean_absolute_difference_as_percent_of_the_mean_size": 91.9, "mean_absolute_difference_in_changes_between_members_as_percent_of_their_mean_size": 101.4}, "HSE06 against r²SCAN+rVV10": {"on_each_member's_sign": {"agree": 2, "disagree": 0}, "on_each_pair's_order": {"agree": 1, "disagree": 0}, "mean_difference": 36.6, "mean_absolute_difference_as_percent_of_the_mean_size": 4.8, "mean_absolute_difference_in_changes_between_members_as_percent_of_their_mean_size": 1.8}}}, {"quantity": "the polar shift along x, in Å", "methods_and_checks": ["Plane-wave PAW DFT in VASP, for free-standing layers with static nuclei, each in its method's own structure. Any values in HSE06 or the RPA are instead single points on the r²SCAN+rVV10 structures. Each layer's type of structure is assumed, and it may never have been made in that form. The layer has two puckered planes, in a rectangular cell of 4 atoms. Its polar shift is the metals' along x (armchair), against the chalcogens that they face across the layer. The barrier is the top of the path over the polar form, with that form's lattice held. A free lattice could instead turn its polar axis by way of the form with the shift along the diagonal, which lies far lower. Polarisations, energies and gaps weren't checked against measurements. r²SCAN+rVV10's polar displacements are 21% off those measured in bulk crystals."], "members": [{"member": "SiSe", "note": "In r²SCAN+rVV10, r²SCAN, PBEsol and LDA another form lies lower. In PBEsol and LDA its energies are single points with 20×20 k-points, which is finer than in most cases. Its own record lists a doubt.", "r²SCAN+rVV10": 0.744, "r²SCAN": 0.79, "PBEsol": 0.286, "LDA": 0.279}, {"member": "Si₂SeTe (Si and Se above, Si and Te below)", "note": "In r²SCAN+rVV10, r²SCAN, PBEsol and LDA another form lies lower. In PBEsol and LDA its energies are single points with 20×20 k-points, which is finer than in most cases. In PBEsol with spin–orbit coupling and LDA a gap is under 0.15 eV, or closed. So small a gap is rough, since the k-mesh and the smearing can move it by a few hundredths of an eV or more. Its own record lists a doubt.", "r²SCAN+rVV10": 0.496, "r²SCAN": 0.662, "PBEsol": 0.285, "LDA": 0.277}], "agreement": {"margin": 0.01, "all methods": {"on_each_member's_sign": {"agree": 2, "disagree": 0}, "on_each_pair's_order": {"agree": 0, "disagree": 0, "too_close_to_tell": 1}}, "r²SCAN against r²SCAN+rVV10": {"on_each_member's_sign": {"agree": 2, "disagree": 0}, "on_each_pair's_order": {"agree": 1, "disagree": 0}, "mean_difference": 0.106, "mean_absolute_difference_as_percent_of_the_mean_size": 17.1, "mean_absolute_difference_in_changes_between_members_as_percent_of_their_mean_size": 48.4}, "PBEsol against r²SCAN+rVV10": {"on_each_member's_sign": {"agree": 2, "disagree": 0}, "on_each_pair's_order": {"agree": 0, "disagree": 0, "too_close_to_tell": 1}, "mean_difference": -0.335, "mean_absolute_difference_as_percent_of_the_mean_size": 54.0, "mean_absolute_difference_in_changes_between_members_as_percent_of_their_mean_size": 99.6}, "LDA against r²SCAN+rVV10": {"on_each_member's_sign": {"agree": 2, "disagree": 0}, "on_each_pair's_order": {"agree": 0, "disagree": 0, "too_close_to_tell": 1}, "mean_difference": -0.342, "mean_absolute_difference_as_percent_of_the_mean_size": 55.2, "mean_absolute_difference_in_changes_between_members_as_percent_of_their_mean_size": 99.2}}}, {"quantity": "the gap, in eV", "methods_and_checks": ["Plane-wave PAW DFT in VASP, for free-standing layers with static nuclei, each in its method's own structure. Any values in HSE06 or the RPA are instead single points on the r²SCAN+rVV10 structures. Each layer's type of structure is assumed, and it may never have been made in that form. The layer has two puckered planes, in a rectangular cell of 4 atoms. Its polar shift is the metals' along x (armchair), against the chalcogens that they face across the layer. The barrier is the top of the path over the polar form, with that form's lattice held. A free lattice could instead turn its polar axis by way of the form with the shift along the diagonal, which lies far lower. Polarisations, energies and gaps weren't checked against measurements. r²SCAN+rVV10's polar displacements are 21% off those measured in bulk crystals."], "members": [{"member": "SiSe", "note": "In r²SCAN+rVV10, r²SCAN, PBEsol and LDA another form lies lower. In PBEsol and LDA its energies are single points with 20×20 k-points, which is finer than in most cases. Its own record lists a doubt.", "r²SCAN+rVV10": 1.498, "r²SCAN": 1.559, "PBEsol": 0.345, "PBEsol with spin–orbit coupling": 0.333, "LDA": 0.326, "HSE06": 1.919}, {"member": "Si₂SeTe (Si and Se above, Si and Te below)", "note": "In r²SCAN+rVV10, r²SCAN, PBEsol and LDA another form lies lower. In PBEsol and LDA its energies are single points with 20×20 k-points, which is finer than in most cases. In PBEsol with spin–orbit coupling and LDA a gap is under 0.15 eV, or closed. So small a gap is rough, since the k-mesh and the smearing can move it by a few hundredths of an eV or more. Its own record lists a doubt.", "r²SCAN+rVV10": 0.679, "r²SCAN": 1.107, "PBEsol": 0.167, "PBEsol with spin–orbit coupling": 0.143, "LDA": 0.142, "HSE06": 0.953}], "agreement": {"margin": 0.02, "all methods": {"on_each_member's_sign": {"agree": 2, "disagree": 0}, "on_each_pair's_order": {"agree": 1, "disagree": 0}}, "r²SCAN against r²SCAN+rVV10": {"on_each_member's_sign": {"agree": 2, "disagree": 0}, "on_each_pair's_order": {"agree": 1, "disagree": 0}, "mean_difference": 0.244, "mean_absolute_difference_as_percent_of_the_mean_size": 22.5, "mean_absolute_difference_in_changes_between_members_as_percent_of_their_mean_size": 44.8}, "PBEsol against r²SCAN+rVV10": {"on_each_member's_sign": {"agree": 2, "disagree": 0}, "on_each_pair's_order": {"agree": 1, "disagree": 0}, "mean_difference": -0.833, "mean_absolute_difference_as_percent_of_the_mean_size": 76.5, "mean_absolute_difference_in_changes_between_members_as_percent_of_their_mean_size": 78.3}, "PBEsol with spin–orbit coupling against r²SCAN+rVV10": {"on_each_member's_sign": {"agree": 2, "disagree": 0}, "on_each_pair's_order": {"agree": 1, "disagree": 0}, "mean_difference": -0.851, "mean_absolute_difference_as_percent_of_the_mean_size": 78.1, "mean_absolute_difference_in_changes_between_members_as_percent_of_their_mean_size": 76.8}, "LDA against r²SCAN+rVV10": {"on_each_member's_sign": {"agree": 2, "disagree": 0}, "on_each_pair's_order": {"agree": 1, "disagree": 0}, "mean_difference": -0.855, "mean_absolute_difference_as_percent_of_the_mean_size": 78.5, "mean_absolute_difference_in_changes_between_members_as_percent_of_their_mean_size": 77.5}, "HSE06 against r²SCAN+rVV10": {"on_each_member's_sign": {"agree": 2, "disagree": 0}, "on_each_pair's_order": {"agree": 1, "disagree": 0}, "mean_difference": 0.347, "mean_absolute_difference_as_percent_of_the_mean_size": 31.9, "mean_absolute_difference_in_changes_between_members_as_percent_of_their_mean_size": 17.9}}}]}